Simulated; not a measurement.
{"formula": "BaZrN2", "space_group": "P4/nmm", "property": "self-trapping of a carrier as a small polaron", "of": {"carrier": "electron"}, "method": {"name": "r²SCAN supercell at one k-point, searched from several distortions in PBEsol, with the carrier's self-interaction avoided by taking its energy from an orbital of the distorted, neutral cell and its forces from a run with a twentieth of it", "program": "VASP 6.6.1, with our DFT code for the permittivities", "known_error": "In 34 cases in oxides and halides, of which only three were free holes, it agreed with measurement on whether a carrier traps itself."}, "notes": ["A starting distortion around a single atom was calculated for Ba and Zr, and for no other element.", "The remaining notes are on the crystal's structure and ground state.", "The gap in r²SCAN is typically 20 to 30% too narrow, by our tests."], "caution": "The crystal's structure or ground state is in some doubt; see the notes after the results.", "values": {"trapping_energy_eV": 0.0}, "structure": {"origin_choice": 2, "cell": {"a": 4.17, "c": 8.404}, "sites": [["Ba", "2c", 0.25, 0.25, 0.3481], ["Zr", "2c", 0.25, 0.25, 0.9124], ["N", "2a", 0.75, 0.25, 0], ["N", "2c", 0.25, 0.25, 0.6755]], "relaxed_in": "r²SCAN", "starting_structure": "a calculated one from the Materials Project"}, "ground_state": {"method": "r²SCAN", "program": "our DFT code", "energy_above_hull_meV_per_atom": 0, "magnetic_order": "none"}, "notes_on_the_results": {"notes": ["The supercell has 64 atoms, and its images lie 11.8 Å apart. In that cell, at one mean-value k-point, away from Γ, VASP relaxed three starting distortions with PBEsol, in which none bound the electron, and then the likeliest of them with r²SCAN. In r²SCAN, at that k-point, the undistorted cell's lowest empty orbital is 89% on Zr and 11% on N, counting only what lies within spheres about the atoms, which would miss much of it if it is s-like.", "No self-trapped electron was found. From the likeliest starting structure it spread too far to count as localised in both functionals, even when the forces that it exerts on the atoms were artificially increased. So the trapping energy is given as 0. A large polaron, wider than the cell, isn't ruled out.", "The remaining notes are on the crystal's structure and ground state.", "Learned potentials relaxed some other structures of this formula and put them higher, and DFT didn't calculate them, so one may still be lower."]}, "run_times": {"this_property": ["Our DFT code, r²SCAN single point (8 atoms, 64 k-points): 3 s on 4 vCPUs (Intel Xeon 6975P-C).", "Our DFT code, r²SCAN DFPT Γ-point phonons, permittivity and Born charges with their ground state (8 atoms, 144 k-points, further k-points of its own for the field's response): 68 s on 4 vCPUs (Intel Xeon 6975P-C)."]}}